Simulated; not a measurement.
{"material": "AlN with B on 4.17% of the cation sites, stress-free", "series": ["AlN with 2 X on cation sites, in a cell of 48 formula units, stress-free: the element X changes", "AlN with n B on cation sites, in a cell of 48 formula units, stress-free: the number n changes", "Wurtzites with 2 B on cation sites, in a cell of 48 formula units, stress-free: the host changes"], "method": "Plane-wave PAW DFT in our DFT code, with static nuclei, in a neutral periodic cell of 48 formula units, Al46B2N48. Structures were searched with the learned potential PET-MAD, which also proposed the steps, and relaxed on r²SCAN+rVV10's forces at the k-point (¼, ¼, ¼). Values in r²SCAN, PBEsol and LDA are each relaxed again in that functional, on its own lattice, and HSE06's are single points on the r²SCAN+rVV10 structures. Energies, gaps and charges are taken on four k-points that include Γ, after a search for lower electronic states, which also tries spin in the main method, and in the others if the gap is narrow. A gap is between the last filled and the first empty level there, a defect's included. The smooth cutoff is centred at 570 eV, or 510 eV in HSE06. The cell's size and c/a are free, and it keeps its hexagonal or cubic shape. The cations are in one fixed quasi-random arrangement. Coordinations are Hoppe's effective ones, with their weighted bond lengths. The layered structure is the wurtzite's own cell, relaxed with each column's mean buckling held at zero, so it needn't be a minimum. Rock salt and zinc blende have a quasi-random arrangement of their own. Two cells' levels are lined up by the mean electrostatic potential at their N atoms. There is no vibrational, surface or interface energy.", "known_errors": ["The checks against measurements give mean differences, for r²SCAN+rVV10 unless another method is named. Our marks were set beforehand. A value's is in brackets, and changes between compositions or stresses have to be within 50% of their size, with 80% going the right way.", "The lattice constant a, against AlScN and GaScN films: 0.8% off on 13 values (mark 1%); the changes are 31% off; 9 of 9 go the right way. This met our marks.", "The ratio c/a, against AlScN, AlBN, GaScN and ZnMgO films: 0.9% off on 20 values (mark 1.5%); the changes are 33% off; 12 of 12 go the right way. This met our marks.", "The HSE06 gap, against AlScN, AlBN, AlYN and ZnMgO films: 12% off on 13 values (mark 10%); the changes are 39% off; 7 of 8 go the right way. This missed our marks.", "The dopant's share past which rock salt is lower than wurtzite, against where it first appears in films: 33% off on 4 values (mark 25%). This missed our marks. It's 49% against 35 to 40% in AlScN, 37% against 58% in ZnMgO, and 19% against 30% in AlCrN.", "Other dopants weren't checked, nor the effects of vacancies or strain.", "VASP's r²SCAN+rVV10 differs by 1% on 7 energies (of 339 meV per formula unit on average).", "In undoped crystals, on 33 energies (of 350 meV per formula unit on average), the differences from the RPA are 3% for r²SCAN+rVV10, 5% for r²SCAN, 9% for PBEsol, 6% for LDA and 4% for HSE06.", "A doped cell's stress-free phases are searched twice, the second time harder. So a lower form may remain.", "Another quasi-random arrangement of the dopants changed 36 energies between phases by 5% on average, and 27 meV per formula unit at most."], "energy_over_the_wurtzite_phase_meV_per_formula_unit": {"layered hexagonal (held flat)": {"r²SCAN+rVV10": 255.7, "r²SCAN": 264.4, "PBEsol": 224.5, "LDA": 223.7, "HSE06": 255.1, "methods_agree_on_the_sign": "yes"}, "rock salt": {"r²SCAN+rVV10": 350.3, "r²SCAN": 387.5, "PBEsol": 264.4, "LDA": 253.9, "HSE06": 341.9, "methods_agree_on_the_sign": "yes"}, "zinc blende": {"r²SCAN+rVV10": 46.2, "r²SCAN": 46.6, "PBEsol": 43.0, "LDA": 43.4, "HSE06": 50.4, "methods_agree_on_the_sign": "yes"}}, "lowest_of_these": {"r²SCAN+rVV10": "wurtzite", "r²SCAN": "wurtzite", "PBEsol": "wurtzite", "LDA": "wurtzite", "HSE06": "wurtzite"}, "changes": {"from": "AlN, stress-free", "the layered hexagonal (held flat) phase's energy over the wurtzite phase's, in meV per formula unit": {"r²SCAN+rVV10": 38.3, "r²SCAN": 37.0, "PBEsol": 39.8, "LDA": 42.5, "HSE06": 39.2, "methods_agree_on_the_sign": "yes"}, "the rock salt phase's energy over the wurtzite phase's, in meV per formula unit": {"r²SCAN+rVV10": 49.4, "r²SCAN": 45.3, "PBEsol": 55.7, "LDA": 59.9, "HSE06": 51.5, "methods_agree_on_the_sign": "yes"}, "the zinc blende phase's energy over the wurtzite phase's, in meV per formula unit": {"r²SCAN+rVV10": -1.7, "r²SCAN": -1.7, "PBEsol": -1.5, "LDA": -1.7, "HSE06": -1.9, "methods_agree_on_the_sign": "too close to tell"}, "the wurtzite phase's gap, in eV": {"r²SCAN+rVV10": 0.03, "r²SCAN": 0.03, "PBEsol": 0.03, "LDA": 0.02, "HSE06": 0.03, "methods_agree_on_the_sign": "too close to tell"}, "the wurtzite phase's last filled and first empty levels, in eV": {"HSE06": [0.08, 0.11]}}, "phases": {"wurtzite": {"search": "PET-MAD relaxed 51 starts, of which 51 kept this phase, and r²SCAN+rVV10 refined 2.", "r²SCAN+rVV10": {"a_A": 3.082, "c_A": 4.94, "c_over_a": 1.603, "mean_u": 0.3814, "least_and_most_buckling_of_a_column_A": [0.56, 0.71], "volume_per_cation_site_A3": 20.32, "by_element": {"Al": {"coordination": 4.0, "bond_A": 1.886, "bader_charge_e": 2.5}, "B": {"coordination": 4.0, "bond_A": 1.666, "bader_charge_e": 2.19}, "N": {"coordination": 3.9, "bond_A": 1.87, "bader_charge_e": -2.49}}}, "r²SCAN": {"a_A": 3.086, "c_A": 4.946}, "PBEsol": {"a_A": 3.091, "c_A": 4.949}, "LDA": {"a_A": 3.067, "c_A": 4.911}, "gap_eV": {"r²SCAN+rVV10": 4.92, "r²SCAN": 4.93, "PBEsol": 4.14, "LDA": 4.44, "HSE06": 5.66}}, "layered hexagonal (held flat)": {"r²SCAN+rVV10": {"a_A": 3.247, "c_A": 4.197, "c_over_a": 1.292, "mean_u": 0.5, "least_and_most_buckling_of_a_column_A": [0.0, 0.0], "volume_per_cation_site_A3": 19.17, "by_element": {"Al": {"coordination": 4.5, "bond_A": 1.934, "bader_charge_e": 2.53}, "B": {"coordination": 3.0, "bond_A": 1.588, "bader_charge_e": 2.23}, "N": {"coordination": 4.2, "bond_A": 1.901, "bader_charge_e": -2.52}}}, "r²SCAN": {"a_A": 3.25, "c_A": 4.207}, "PBEsol": {"a_A": 3.26, "c_A": 4.199}, "LDA": {"a_A": 3.236, "c_A": 4.155}, "gap_eV": {"r²SCAN+rVV10": 3.72, "r²SCAN": 3.74, "PBEsol": 3.04, "LDA": 3.24, "HSE06": 4.44}, "last_filled_and_first_empty_levels'_shifts_from_the_wurtzite_phase_eV": {"HSE06": [1.33, 0.11]}}, "rock salt": {"search": "PET-MAD relaxed 51 starts, of which 51 kept this phase, and r²SCAN+rVV10 refined 3.", "r²SCAN+rVV10": {"a_A": 4.038, "volume_per_cation_site_A3": 16.46, "by_element": {"Al": {"coordination": 5.9, "bond_A": 2.014, "bader_charge_e": 2.54}, "B": {"coordination": 3.0, "bond_A": 1.505, "bader_charge_e": 2.25}, "N": {"coordination": 5.2, "bond_A": 1.946, "bader_charge_e": -2.53}}}, "r²SCAN": {"a_A": 4.043}, "PBEsol": {"a_A": 4.048}, "LDA": {"a_A": 4.014}, "gap_eV": {"r²SCAN+rVV10": 4.09, "r²SCAN": 4.12, "PBEsol": 3.35, "LDA": 3.36, "HSE06": 4.83}, "last_filled_and_first_empty_levels'_shifts_from_the_wurtzite_phase_eV": {"HSE06": [0.87, 0.04]}}, "zinc blende": {"search": "PET-MAD relaxed 51 starts, of which 51 kept this phase, and r²SCAN+rVV10 refined 2.", "r²SCAN+rVV10": {"a_A": 4.336, "volume_per_cation_site_A3": 20.37, "by_element": {"Al": {"coordination": 4.0, "bond_A": 1.887, "bader_charge_e": 2.49}, "B": {"coordination": 4.0, "bond_A": 1.668, "bader_charge_e": 2.18}, "N": {"coordination": 3.9, "bond_A": 1.871, "bader_charge_e": -2.48}}}, "r²SCAN": {"a_A": 4.341}, "PBEsol": {"a_A": 4.346}, "LDA": {"a_A": 4.312}, "gap_eV": {"r²SCAN+rVV10": 3.86, "r²SCAN": 3.9, "PBEsol": 3.14, "LDA": 3.2, "HSE06": 4.5}, "last_filled_and_first_empty_levels'_shifts_from_the_wurtzite_phase_eV": {"HSE06": [-0.17, -1.33]}}}, "r²SCAN+rVV10_structure_of_the_wurtzite_phase": {"cell_A": [[9.247, 0.0, 0.0], [0.0, 10.678, 0.0], [0.0, 0.0, 9.879]], "fractional_positions": {"Al": "0.0004 0.9985 0.0000; 0.1680 0.2482 0.0001; 0.9982 0.1661 0.2497; 0.1674 0.4147 0.2504; 0.0033 0.0008 0.5000; 0.1681 0.2439 0.5003; 0.9993 0.1665 0.7509; 0.1667 0.4157 0.7502; 0.0004 0.5003 0.0004; 0.1672 0.7517 0.9998; 0.9969 0.6664 0.2503; 0.1709 0.9183 0.2544; 0.0022 0.5005 0.5003; 0.1712 0.7535 0.5004; 0.9994 0.6676 0.7499; 0.1685 0.9179 0.7438; 0.3342 0.9990 0.9982; 0.4994 0.2498 0.9999; 0.3352 0.1614 0.2538; 0.5007 0.4209 0.2506; 0.4986 0.2452 0.5004; 0.3338 0.1644 0.7444; 0.5013 0.4171 0.7498; 0.3335 0.5000 0.0000; 0.5038 0.7495 0.0036; 0.3375 0.6655 0.2500; 0.5002 0.9152 0.2543; 0.3332 0.4988 0.5010; 0.4974 0.7528 0.4943; 0.3347 0.6670 0.7503; 0.4985 0.9162 0.7432; 0.6654 0.9992 0.9995; 0.8326 0.2514 0.0004; 0.6665 0.1676 0.2503; 0.8318 0.4228 0.2508; 0.6625 0.0014 0.5006; 0.8333 0.2514 0.5002; 0.6669 0.1668 0.7506; 0.8320 0.4185 0.7497; 0.6662 0.5048 0.0046; 0.8291 0.7478 0.0043; 0.8288 0.9128 0.2505; 0.6648 0.5024 0.4939; 0.8316 0.7493 0.4943; 0.6662 0.6670 0.7482; 0.8329 0.9153 0.7496", "B": "0.3339 0.0000 0.5034; 0.6657 0.6679 0.2543", "N": "0.9991 0.9962 0.1927; 0.1687 0.2466 0.1924; 0.9987 0.1666 0.4403; 0.1682 0.4126 0.4417; 0.9990 0.0000 0.6907; 0.1662 0.2489 0.6909; 0.9992 0.1663 0.9425; 0.1668 0.4157 0.9415; 0.0015 0.5000 0.1913; 0.1673 0.7515 0.1923; 0.0030 0.6691 0.4409; 0.1851 0.9261 0.4481; 0.0005 0.5004 0.6916; 0.1674 0.7497 0.6911; 0.9989 0.6680 0.9428; 0.1679 0.9178 0.9363; 0.3361 0.9970 0.1874; 0.4994 0.2519 0.1923; 0.3339 0.1469 0.4478; 0.4981 0.4135 0.4409; 0.3339 0.9997 0.6703; 0.5005 0.2502 0.6910; 0.3341 0.1648 0.9369; 0.5019 0.4175 0.9425; 0.3326 0.4998 0.1905; 0.5181 0.7427 0.1990; 0.3330 0.6651 0.4401; 0.4820 0.9261 0.4473; 0.3334 0.4998 0.6922; 0.5008 0.7490 0.6857; 0.3350 0.6678 0.9429; 0.4993 0.9152 0.9369; 0.6650 0.0001 0.1918; 0.8317 0.2540 0.1915; 0.6673 0.1672 0.4408; 0.8338 0.4189 0.4411; 0.6669 0.0002 0.6910; 0.8332 0.2511 0.6918; 0.6666 0.1664 0.9417; 0.8314 0.4188 0.9423; 0.6657 0.5197 0.1989; 0.8148 0.7403 0.1983; 0.6642 0.6694 0.4208; 0.8325 0.9175 0.4410; 0.6661 0.5017 0.6862; 0.8321 0.7492 0.6865; 0.6661 0.6671 0.9374; 0.8329 0.9146 0.9425"}}, "run_times": ["one phase's search with PET-MAD, and its r²SCAN+rVV10 relaxations in our DFT code, 3 runs (96 atoms): 122 to 135 s each on 4 vCPUs (AMD EPYC).", "one phase's search with PET-MAD, and its r²SCAN+rVV10 relaxations in our DFT code, 3 runs (96 atoms): 98 to 140 s each on 8 vCPUs (AMD EPYC).", "one route's r²SCAN+rVV10 relaxations and elastic bands in our DFT code, with starts and steps from PET-MAD (96 atoms): 657 s on 4 vCPUs (AMD EPYC).", "r²SCAN+rVV10 single points in our DFT code, with a search for lower electronic states and Bader charges (96 atoms): 211 s on 16 vCPUs (AMD EPYC).", "the phases, bands and saddle relaxed again in r²SCAN, in our DFT code, with steps from PET-MAD (96 atoms): 169 s on 8 vCPUs (AMD EPYC).", "r²SCAN single points in our DFT code, with a search for lower electronic states (96 atoms): 41 s on 16 vCPUs (AMD EPYC).", "the phases, bands and saddle relaxed again in PBEsol, in our DFT code, with steps from PET-MAD (96 atoms): 239 s on 8 vCPUs (AMD EPYC).", "PBEsol single points in our DFT code, with a search for lower electronic states (96 atoms): 33 s on 16 vCPUs (AMD EPYC).", "the phases, bands and saddle relaxed again in LDA, in our DFT code, with steps from PET-MAD (96 atoms): 372 s on 8 vCPUs (AMD EPYC).", "LDA single points in our DFT code, with a search for lower electronic states (96 atoms): 26 s on 16 vCPUs (AMD EPYC).", "HSE06 single points in our DFT code, with a search for lower electronic states (96 atoms): 28 s on one H200."]}